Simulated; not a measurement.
{"formula": "Gd2MoO6", "space_group": "C2/c", "property": "magnetic ground state among collinear orders", "method": {"name": "r²SCAN", "program": "dft", "known_error": "On compounds whose moments are Gd's in our tests, it told rightly whether a magnet has a net moment or is an antiferromagnet in 74 of 88, and gave a net moment to 14 of the 68 antiferromagnets."}, "notes": ["The moments are spins alone, and a site's is that within a sphere whose radius is about 0.4 of its atom's shortest bond.", "A label such as Gd1 counts that element's sites, in the structure's order.", "The gap in r²SCAN is typically 20 to 30% too narrow, by our tests."], "caution": "Some of these results are doubtful; see the notes after them.", "structure": {"cell": {"a": 16.543, "b": 11.182, "c": 5.421, "beta": 108.27}, "sites": [["Gd", "4e", 0, 0.1097, 0.25], ["Gd", "4e", 0, 0.6349, 0.25], ["Gd", "8f", 0.1689, 0.1166, 0.881], ["Mo", "8f", 0.1544, 0.3588, 0.4395], ["O", "8f", 0.073, 0.2367, 0.5862], ["O", "8f", 0.0808, 0.4668, 0.4848], ["O", "8f", 0.092, 0.0175, 0.0795], ["O", "8f", 0.1063, 0.2794, 0.1385], ["O", "8f", 0.2276, 0.2971, 0.7359], ["O", "8f", 0.2337, 0.4469, 0.3618]], "relaxed_in": "r²SCAN", "starting_structure": "a calculated one from the Materials Project"}, "values": {"magnetic_order": "antiferromagnetic", "kind_of_order_is_decided_in_this_method": false, "net_moment_μB_per_formula_unit": 0.0, "site_moments_μB": {"Gd1": [6.85, -6.85], "Gd2": [6.84, -6.84], "Gd3": [6.83, -6.83]}, "list_of_orders": [{"order": "the ground state's order (spins opposed in all of the Gd1–Gd1 pairs at 3.66 Å, half of the Gd1–Gd3 pairs at 3.67 Å, all of the Gd2–Gd3 pairs at 3.85 Å and all of the Gd3–Gd3 pairs at 3.95 Å)", "energy_meV_per_magnetic_atom": -2.0}, {"order": "spins opposed in none of the Gd1–Gd1 pairs at 3.66 Å, all of the Gd1–Gd3 pairs at 3.67 Å, all of the Gd2–Gd3 pairs at 3.85 Å and all of the Gd3–Gd3 pairs at 3.95 Å", "energy_meV_per_magnetic_atom": -2.0}, {"order": "spins opposed in all of the Gd1–Gd1 pairs at 3.66 Å, half of the Gd1–Gd3 pairs at 3.67 Å, all of the Gd2–Gd3 pairs at 3.85 Å and none of the Gd3–Gd3 pairs at 3.95 Å", "energy_meV_per_magnetic_atom": -2.0}, {"order": "parallel spins", "energy_meV_per_magnetic_atom": 0}]}, "ground_state": {"method": "r²SCAN", "program": "dft", "energy_above_hull_meV_per_atom": 0}, "notes_on_the_results": {"notes": ["By their coarse meshes of k-points, the list's energies can be several meV off.", "The magnetic order is undecided, since the lowest states are too close to rank with confidence. One of them has a net moment of 3.5 μB per formula unit, and the values are for another. Spins are opposed in all of the Gd1–Gd1 pairs at 3.66 Å and in half of the Gd1–Gd3 pairs at 3.67 Å. The spins form alternating (010) layers, 2.9 Å apart.", "This is the lowest state found from 56 collinear starts. The list's distances and energies, per Gd, are from rougher runs with fewer k-points, on the structure relaxed from parallel spins. With the full k-points, and relaxed only where that promised a gain, this state lies 2.0 meV per Gd below parallel spins. The list leaves out further states, from −2.0 up."]}}